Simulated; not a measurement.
{"formula": "KTaO3", "space_group": "Pm-3m", "property": "the optical frequencies, with the atoms that move in each", "method": {"name": "lattice dynamics at Γ, starting from the crystal as relaxed in PBE", "program": "our DFT code", "run_in": "PBE", "as_run": ["Our DFT code calculated the vibrations at Γ by perturbation theory in PBE, for the relaxed crystal."], "in_general": "The harmonic frequencies at the zone centre of the primitive cell are calculated in the ground state's own method and magnetic order, for a metal or an insulator. They leave out the longitudinal shift, anharmonicity and the rest of the zone, so they can't show that a crystal is stable. Against 15 or more crystals' measurements, r²SCAN's and HSE06's highest frequency was typically 2 or 3% off, more if soft. Our DFT code gives the force constants, or VASP the forces on displaced atoms, from which our own scripts take them. The scripts impose the crystal's symmetry and the acoustic sum rule, and find the modes.", "caveats": ["An imaginary frequency means that in PBE the crystal would distort along that vibration."]}, "notes": ["Our DFT code calculated the vibrations at Γ by perturbation theory in PBE, for the relaxed crystal."], "caution": "Some of these results are doubtful; see the notes after them.", "structure": {"cell": {"a": 4.025}, "sites": [["K", "1a", 0, 0, 0], ["Ta", "1b", 0.5, 0.5, 0.5], ["O", "3c", 0, 0.5, 0.5]], "relaxed_in": "PBE", "starting_structure": "a measured one from the Crystallography Open Database"}, "values": {"lowest_optical_vibration_at_Γ_in_cm⁻¹": -81, "highest_vibration_at_Γ_without_the_longitudinal_shift_in_cm⁻¹": 503}, "notes_on_the_results": {"notes": ["Optical vibrations at Γ in cm⁻¹, each with the element that has the largest share of its kinetic energy: 81i (×3, 72% O), 178 (×3, 83% K), 264 (×3, 100% O), 503 (×3, 100% O). In a polar crystal these are the transverse frequencies.", "An imaginary frequency means that in PBE the crystal would distort along that vibration. Moving the atoms along the vibration at 81i cm⁻¹ would lower the space group to P4mm, R3m or Amm2, or further, depending on how its components are combined.", "With an imaginary vibration, no element's frequency in step with its copies is given, nor the root mean square of all."]}, "run_times": {"this_calculation": ["Our DFT code, PBE DFPT Γ-point phonons with their ground state (5 atoms, 256 k-points): 43 s on 4 vCPUs (Intel Xeon)."]}}